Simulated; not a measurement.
{"formula": "SrLa2Au6", "space_group": "P6/mmm", "property": "orbital make-up of the electronic states", "method": {"name": "r²SCAN, with Löwdin's projections of the states", "program": "our DFT code", "known_error": "In our tests on 61 crystals, our DFT code and VASP agreed within 0.05 eV on a centre and 1 point on a share nine times in ten, but another choice of orbitals often changes a share by 10 to 60% of itself, and typically moves a centre by 0.1 eV, or by 0.3 for an early metal's d and 0.7 for a metal's p."}, "notes": ["Our DFT code projects the states on free atoms' orbitals, made orthogonal by Löwdin's method, and our own script averages over energy, so counts and shares are approximate.", "A shell's centre is the mean energy of the middle 80% of its filled states, over all its element's atoms, and its marks are the means around their 10% and 90% points. Its count includes its share of the bonds, so a formally empty shell has one too.", "Energies are from the Fermi level, and states are counted down to −12 eV, or −17 for La 5d. A shell may have gaps between its marks, so its centre is a mean and needn't be a level. Weight in a distant band can pull a mark far out, and the centre too.", "Densities of states are of both spins, and are converged to about 5%, except beside narrow peaks and in dips. Those at the Fermi level are averaged over about 0.1 eV, so beside a steep edge they take in its tail.", "The rest of the states lies in shells that aren't named, such as most elements' outer s, or in no orbital, as between the atoms. Most metals' empty p shells aren't projected on, so their neighbours' counts and shares take in part of that weight.", "The empty d shell of Sr is projected on for the shares, and not for the counts.", "The d shells of Sr and La are wide enough to take in part of the neighbours' states, so their weight in the filled states and at the Fermi level can be too high.", "The f shell of La is empty in the free atom, so its count is mixed in from other states, and its weight in the filled states and at the Fermi level depends much on the projection.", "These states are calculated without spin–orbit coupling, which would split Au 5d."], "values": {"filled_shells": {"La 5d": {"electrons_per_atom": 2.1, "centre_eV": -2.83, "lower_mark_eV": -6.0, "upper_mark_eV": -0.2}, "La 4f": {"electrons_per_atom": 0.2, "centre_eV": -2.33, "lower_mark_eV": -5.5, "upper_mark_eV": -0.1}, "Au 5d": {"electrons_per_atom": 9.7, "centre_eV": -4.64, "lower_mark_eV": -5.9, "upper_mark_eV": -3.3}}, "states_at_the_fermi_level_per_eV_per_atom": 0.6, "mean_states_per_eV_per_atom_in_ranges_from_the_fermi_level": {"−1.5 to 0 eV": 0.33, "−0.3 to 0 eV": 0.58, "0 to 0.3 eV": 0.65, "0 to 1.5 eV": 0.8}, "shares_at_the_fermi_level_percent": {"La 5d": 41, "Sr 4d": 9, "Au 5d": 6, "La 4f": 6, "the rest": 38}, "states_at_the_fermi_level_per_eV_per_atom_of_its_element": {"Sr 4d": 0.5, "La 5d": 1.12, "La 4f": 0.15, "Au 5d": 0.056}}, "structure": {"cell": {"a": 8.256, "c": 3.742}, "sites": [["Sr", "1a", 0, 0, 0], ["La", "2c", "1/3", "2/3", 0], ["Au", "6k", 0.3336, 0, 0.5]], "relaxed_in": "r²SCAN", "starting_structure": "a calculated one from the Alexandria database"}, "ground_state": {"method": "r²SCAN", "program": "our DFT code", "energy_above_hull_meV_per_atom": 12, "magnetic_order": "none"}, "notes_on_the_results": {"notes": ["Within 1.5 eV of the Fermi level the density of states, per eV and atom and averaged over about 0.1 eV, is highest (1.05) at +1.15 eV. Within 1.5 eV of the Fermi level it is lowest (0.19) at −1.30 eV."]}, "run_times": {"this_property": ["Our DFT code, r²SCAN single point with density of states, 2 runs (9 atoms, 250 k-points, 1,458-point k-mesh for the density of states): 17 to 20 s each on 16 vCPUs (AMD EPYC).", "Of these, the runs added for the analysis of the shells (methods run: r²SCAN) used 5.3 vCPU-minutes.", "Of these, the runs added for the analysis of the Fermi level (methods run: r²SCAN) used 4.5 vCPU-minutes.", "A calculation may also rest on runs that weren't added for it."]}}